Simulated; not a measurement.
{"formula": "Ru2HfSi", "space_group": "Fm-3m", "property": "surface energy and band edges", "of": {"face": "(1 1 1)", "terminations": ["half a plane of Ru, with Hf at 0.89 Å beneath it as cut", "half a plane of Ru, with Si at 0.89 Å beneath it as cut"]}, "method": {"name": "r²SCAN on a slab, with HSE06 for the band edges that are marked so", "program": "dft", "known_error": "In our tests on ten faces, ionisation energies were on average 0.4 eV off in HSE06 and 0.8 in r²SCAN, and up to 1.1 and 1.7 too low (MgO), and seven faces' affinities 0.3 and 0.4 eV off on average, and up to 0.9 and 1.2; the surface energy is untested."}, "notes": ["The band edges given are the crystal's own.", "The surface stress is rough: in our test on one face of a metal, it went from 0.8 to 1.9 N/m with the mesh and the thickness.", "The cut leaves half of one plane on each side, and a face that ends in a whole plane can have very different values.", "The cut breaks 18.3 Hf–Si (3.07 Å), 18.3 Ru–Hf (2.66 Å) and 18.3 Ru–Si (2.66 Å) bonds per nm², besides 18.3 Ru–Ru (3.07 Å) contacts, for the two new faces together.", "The slab's two sides differ, so its energy and stress are their means, and any pair of numbers is in the order of the terminations.", "The slab is bare and stoichiometric. A learned potential (PET-OMat) chose its cut and starting positions, from which r²SCAN relaxed it, with its middle held. A reconstruction may have been missed.", "The values leave out spin–orbit coupling.", "The remaining notes are on the crystal's structure and ground state.", "In an intermetallic compound, boride, carbide or silicide of a transition metal, the gap in r²SCAN can be too wide as well as too narrow."], "caution": "Some of these results are doubtful; see the notes after them.", "values": {"mean_surface_energy_J_per_m2": 2.9, "ionisation_energy_eV": [3.4, 4.32], "electron_affinity_eV": [3.07, 3.98], "ionisation_energy_hse06_eV": [3.38, 4.43], "electron_affinity_hse06_eV": [2.54, 3.59], "work_function_eV": [3.75, 4.66], "mean_tensile_surface_stress_averaged_over_directions_N_per_m": 2.8, "outer_atoms_move_out_from_slab_middle_A": [{"Ru": -0.38}, {"Ru": -0.28}]}, "structure": {"cell": {"a": 6.146}, "sites": [["Ru", "8c", 0.25, 0.25, 0.25], ["Hf", "4a", 0, 0, 0], ["Si", "4b", 0.5, 0.5, 0.5]], "relaxed_in": "r²SCAN", "starting_structure": "a calculated one from the Open Quantum Materials Database", "slab": {"atoms": 48, "thickness_A": 21.3, "surface_cell": {"a": 4.35, "b": 7.53, "gamma": 90.0}}}, "ground_state": {"method": "r²SCAN", "program": "dft", "energy_above_hull_meV_per_atom": 0, "magnetic_order": "none"}, "notes_on_the_results": {"notes": ["The slab has no gap, because its faces have states of their own or charge passes between them. Moments or a larger reconstruction could open a gap and lower the energy.", "In the slab's middle the Fermi level lies 0.3 eV under the crystal's gap. In a thick crystal, charge would pass between the face and the inside and bend the bands, so the ionisation energy and the affinity may be too low by about as much.", "The band edges in HSE06 rest on its gap for the crystal, of 0.84 eV. In our tests on eight semiconductors of Ru or Ir, HSE06's gaps were 0.3 eV wider than measured on average, and r²SCAN's were the nearer in six.", "HSE06 was run on a mesh that is coarse for a slab with no gap, so its band edges are less sure.", "Another cut of this face gives 3.02 J/m²."]}, "run_times": {"this_property": ["The learned potential PET-OMat, first guess at the structure, which DFT may not use (4 atoms): 11 s on 4 vCPUs (AMD EPYC).", "The learned potential PET-OMat, screening and relaxations of candidate slabs, 3 runs (at most 128 atoms): from 23 s (1 face) to 87 s (8 faces) on 16 vCPUs (AMD EPYC), summing to 2.6 min.", "r²SCAN relaxation in a fixed cell, 12 runs (cell with vacuum): from 23 s (28 atoms, 54 k-points, 4 steps) to 2.3 min (48 atoms, 45 k-points, 5 steps) on 16 vCPUs (AMD EPYC), summing to 9.2 min.", "r²SCAN single point, 13 runs: from 19 s (40 atoms, 16 k-points, cell with vacuum) to 3.9 min (48 atoms, 104 k-points, cell with vacuum) on 16 vCPUs, summing to 16 min.", "r²SCAN single point, 9 runs: from 8 s (4 atoms, 490 k-points) to 90 s (8 atoms, 1,782 k-points) on 4 vCPUs, summing to 7.1 min.", "HSE06 single point (4 atoms, 6×6×6 k-mesh): 7 s on 16 vCPUs (AMD EPYC).", "r²SCAN single point with band energies, 2 runs (4 atoms, bands at 1 k-point): 4 s (6×6×6 k-mesh) and 4 s (7×7×7 k-mesh) on 4 vCPUs (AMD EPYC).", "r²SCAN single point with band energies (56 atoms, 81 k-points, bands at 16 k-points, cell with vacuum): 1.9 min on 16 vCPUs (AMD EPYC).", "HSE06 single point, 4 runs (cell with vacuum): from 1.7 min (32 atoms, 15 k-points) to 4.2 min (40 atoms, 16 k-points) on 16 vCPUs, summing to 9.8 min.", "Together these used 11 vCPU-hours.", "These runs were for 5 cuts of its faces together."]}}